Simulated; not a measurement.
{"formula": "SrMn2As2", "space_group": "P-3m1", "property": "the elastic constants, and the bulk, shear and Young's moduli, in a hybrid", "method": {"name": "small strains in a hybrid, starting from the crystal as relaxed in r²SCANh", "program": "dft", "run_in": "r²SCANh", "as_run": ["The DFT code strained the relaxed crystal in r²SCANh. Its stresses aren't corrected for its coarse k-mesh, since we make no such correction for a magnetic insulator."], "in_general": "The crystal is strained slightly along each independent direction, in the hybrid that relaxed it and its own magnetic order. Each cell's atoms are relaxed on a coarse k-mesh, and r²SCAN's change of stress on a fine one corrects for that, except in a magnetic or correlated insulator, or where a strain nearly closes r²SCAN's gap. The moduli are Hill's means at 0 K. The DFT code relaxes the crystal and each strained cell's atoms, and gives the stresses. Our own scripts combine them and fit the constants."}, "notes": ["The DFT code strained the relaxed crystal in r²SCANh. Its stresses aren't corrected for its coarse k-mesh, since we make no such correction for a magnetic insulator."], "structure": {"cell": {"a": 4.324, "c": 7.296}, "sites": [["Sr", "1a", 0, 0, 0], ["Mn", "2d", "1/3", "2/3", 0.3806], ["As", "2d", "1/3", "2/3", 0.7315]], "relaxed_in": "r²SCANh", "starting_structure": "a calculated one from the Materials Project"}, "values": {"bulk_modulus_in_GPa": 56, "shear_modulus_in_GPa": 40, "Young's_modulus_in_GPa": 97}, "notes_on_the_results": {"notes": ["Elastic constants in GPa (atoms relaxed under strains of about 1%, x along a and y in the plane of a and b): C₁₁ = 109, C₁₂ = 34.0, C₁₃ = 28.0, C₃₃ = 108, C₄₄ = 42.8, C₁₄ = 7.6.", "A polycrystal, by Hill's mean: bulk modulus 56.3 GPa, shear modulus 39.8 GPa, Young's modulus 96.7 GPa, Poisson's ratio 0.21."]}, "run_times": {"this_calculation": ["r²SCANh relaxation in a fixed cell for the elastic constants, 5 runs (5 atoms, 75 k-points, spin-polarised): from 17 s (2 steps) to 29 s (4 steps) on 16 vCPUs (AMD EPYC), summing to 2.0 min."]}}